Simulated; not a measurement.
{"formula": "Gd2MgPtO6", "space_group": "P2_1/c", "property": "magnetic ordering temperature, exchange couplings and magnons", "method": {"name": "r²SCAN fit to collinear orders' energies, with a classical Monte Carlo", "program": "The DFT code and UppASD 6.0.2", "known_error": "Our tests had too few crystals with such spins to give its error."}, "notes": ["The couplings are from the energies of collinear orders, with the relaxed crystal held. 23 runs were made, in cells of up to 40 atoms. The k-meshes have 24 to 36 points.", "The magnons are from linear spin-wave theory without anisotropy.", "The Curie–Weiss temperature is much rougher than an ordering temperature, and can have the wrong sign where couplings compete.", "A coupling's neighbours are the number of such pairs that an atom of its first site has, on average.", "With the same couplings, quantum spins S would have mean-field and Curie–Weiss temperatures (S + 1)/S times as large as these classical ones.", "The model leaves out the spins' dipolar energy, which matters where they order at a few kelvin.", "The values leave out spin–orbit coupling.", "The remaining notes are on the crystal's structure and ground state.", "The gap in r²SCAN is typically 20 to 30% too narrow, by our tests.", "r²SCAN can choose the wrong magnetic order, or give one to a crystal that really has none."], "values": {"neel_temperature_K": 3.6, "mean_field_temperature_K": 5.2, "curie_weiss_temperature_K": -5.4, "model_keeps_the_order": true, "magnon_bandwidth_meV": 0.41, "fastest_magnon_speed_km_per_s": 0.14, "mean_spins_with_what_they_induce_μB": {"Gd": 7.0}, "chief_couplings": [{"pair": "Gd–Gd", "distance_Å": 3.77, "neighbours": 2, "spins": "opposed", "J_meV": -0.3}, {"pair": "Gd–Gd", "distance_Å": 3.93, "neighbours": 1, "spins": "opposed", "J_meV": -0.3}, {"pair": "Gd–Gd", "distance_Å": 3.95, "neighbours": 1, "spins": "opposed", "J_meV": -0.21}, {"pair": "Gd–Gd", "distance_Å": 4.06, "neighbours": 2, "spins": "opposed", "J_meV": -0.11}, {"pair": "Gd–Gd", "distance_Å": 5.11, "neighbours": 2, "spins": "parallel", "J_meV": -0.03}, {"pair": "Gd–Gd", "distance_Å": 5.14, "neighbours": 2, "spins": "parallel", "J_meV": -0.03}, {"pair": "Gd–Gd", "distance_Å": 5.36, "neighbours": 2, "spins": "parallel", "J_meV": 0.02}, {"pair": "Gd–Gd", "distance_Å": 5.69, "neighbours": 2, "spins": "parallel", "J_meV": 0.01}, {"pair": "Gd–Gd", "distance_Å": 5.92, "neighbours": 2, "spins": "parallel", "J_meV": 0.02}, {"pair": "Gd–Gd", "distance_Å": 5.95, "neighbours": 2, "spins": "parallel", "J_meV": 0.01}, {"pair": "Gd–Gd", "distance_Å": 6.25, "neighbours": 1, "spins": "opposed", "J_meV": -0.03}, {"pair": "Gd–Gd", "distance_Å": 6.46, "neighbours": 1, "spins": "opposed", "J_meV": 0.0}]}, "structure": {"cell": {"a": 5.364, "b": 5.691, "c": 9.364, "beta": 124.59}, "sites": [["Gd", "4e", 0.2689, 0.0691, 0.7494], ["Mg", "2a", 0, 0, 0], ["Pt", "2d", 0.5, 0, 0.5], ["O", "4e", 0.141, 0.0392, 0.2521], ["O", "4e", 0.249, 0.6956, 0.0553], ["O", "4e", 0.3684, 0.1997, 0.0565]], "relaxed_in": "r²SCAN", "starting_structure": "a calculated one from the Materials Project"}, "ground_state": {"method": "r²SCAN", "program": "dft", "energy_above_hull_meV_per_atom": 0, "magnetic_order": "antiferromagnetic"}, "notes_on_the_results": {"notes": ["They are fitted to E = −Σ J e·e over pairs of unit vectors, so a positive J favours parallel spins. There are 14 couplings, out to 6.5 Å, which take in those of longer bonds. Of the couplings, 2 are too small to tell from none, and taken as none. The fit misses the energies by 0.00 meV per spin, where those energies span 1.4 meV per spin.", "All of one atom's couplings add up to: Gd +1.34 meV. In such a sum each counts as positive where it favours this order. In the model, parallel spins lie 1.4 meV per spin above this order, with the structure held.", "In the model this order is stable against every small turn, so no spiral, canting or other order lies lower."]}, "run_times": {"this_property": ["r²SCAN single point, 3 runs (20 atoms, 36 k-points, spin-polarised): 32 to 49 s each on 4 vCPUs (Intel Xeon), summing to 2.1 min.", "r²SCAN single point, 20 runs (spin-polarised): from 9 s (20 atoms, 36 k-points) to 50 s (40 atoms, 3×3×3 k-mesh) on 16 vCPUs, summing to 10 min.", "UppASD, classical Heisenberg Monte Carlo temperature scan with the model's ground state and spin waves (4 spins and 40 couplings per cell, supercells of some thousands of spins): 16 s on 16 vCPUs (Intel Xeon).", "Together these used 2.9 vCPU-hours."]}}